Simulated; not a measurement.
{"formula": "NaFe(PO4)F", "space_group": "Pbcn", "property": "orbital make-up of the electronic states", "method": {"name": "r²SCAN+U (U = 2.5 eV on Fe), with Löwdin's projections of the states", "program": "our DFT code", "known_error": "In our tests on eleven compounds of Cr to Ni, VASP's U, which acts on other orbitals than our DFT code's, gave the d states 1 to 9 points more of the valence edge, in one made the lowest empty state another band's, and moved the d states' centre up by up to 0.4 eV and the anion's p down by up to 0.6 in the five where those were compared, while another choice of orbitals often changes a share by 10 to 60% of itself."}, "notes": ["Our DFT code projects the states on free atoms' orbitals, made orthogonal by Löwdin's method, and our own script averages over energy, so counts and shares are approximate.", "A shell's centre is the mean energy of the middle 80% of its filled states, over all its element's atoms, and its marks are the means around their 10% and 90% points. Its count includes its share of the bonds, so a formally empty shell has one too.", "What a shell has below the lowest energy that is counted, as in the 2s bands of N, O and F, is left out, so its count can be short.", "Energies are from the valence-band top, and states are counted down to −12 eV. A shell may have gaps between its marks, so its centre is a mean and needn't be a level. Weight in a distant band can pull a mark far out, and the centre too.", "The U lowers the filled states of the shell that it acts on and raises the empty ones, so these figures depend on its size.", "The shares of the highest filled and the lowest empty state are means over any states that are degenerate with them. Those within 0.3 eV can differ, since a flatter band nearby can outweigh that state.", "The rest of the states lies in shells that aren't named, such as most elements' outer s, or in no orbital, as between the atoms. Most metals' empty p shells aren't projected on, so their neighbours' counts and shares take in part of that weight.", "The remaining notes are on the crystal's structure and ground state.", "A real form can lie above another if it is made at high pressure or temperature. DFT can also misrank two forms, as r²SCAN puts rutile above anatase, and hcp Co above bcc.", "In our tests on oxides, the gap in r²SCAN with a U missed measured ones by 0.5 eV on average, and was about as often too wide as too narrow.", "r²SCAN+U can choose the wrong magnetic order, or give one to a crystal that really has none."], "caution": "The crystal's structure or ground state is in some doubt; see the notes after the results.", "structure": {"cell": {"a": 5.091, "b": 14.116, "c": 11.387}, "sites": [["Na", "8d", 0.2407, 0.2524, 0.1591], ["Fe", "8d", 0.2155, 0.0218, 0.6672], ["P", "8d", 0.1995, 0.3882, 0.9049], ["O", "8d", 0.0959, 0.411, 0.6173], ["O", "8d", 0.1441, 0.0299, 0.345], ["O", "8d", 0.2304, 0.2073, 0.3567], ["O", "8d", 0.2546, 0.3926, 0.038], ["F", "4c", 0, 0.4126, 0.25], ["F", "4c", 0, 0.8763, 0.25]], "relaxed_in": "r²SCAN+U (U = 2.5 eV on Fe)", "starting_structure": "a measured one from the Crystallography Open Database"}, "values": {"filled_shells": {"Fe 3d": {"electrons_per_atom": 5.6, "centre_eV": -5.81, "lower_mark_eV": -7.7, "upper_mark_eV": -2.0}, "P 3p": {"electrons_per_atom": 1.1, "centre_eV": -4.79, "lower_mark_eV": -7.0, "upper_mark_eV": -2.2}, "O 2p": {"electrons_per_atom": 5.1, "centre_eV": -2.65, "lower_mark_eV": -6.6, "upper_mark_eV": -0.3}, "F 2p": {"electrons_per_atom": 5.7, "centre_eV": -3.37, "lower_mark_eV": -5.8, "upper_mark_eV": -1.8}}, "shares_within_0.3_eV_of_the_valence_band_top_percent": {"O 2p": 93, "Fe 3d": 3, "F 2p": 1, "the rest": 1}, "shares_within_0.3_eV_of_the_conduction_band_bottom_percent": {"Fe 3d": 90, "O 2p": 7, "F 2p": 2, "the rest": 1}, "shares_of_the_highest_filled_state_percent": {"O 2p": 91, "Fe 3d": 6, "F 2p": 2, "the rest": 1}, "shares_of_the_lowest_empty_state_percent": {"Fe 3d": 88, "O 2p": 7, "F 2p": 2, "P 3p": 1, "the rest": 2}}, "ground_state": {"method": "r²SCAN+U", "program": "our DFT code", "energy_above_hull_meV_per_atom": 48, "magnetic_order": "antiferromagnetic"}, "notes_on_the_results": {"notes": ["The remaining notes are on the crystal's structure and ground state.", "The crystal lies 48 meV per atom above another structure of this formula, one from our own calculations in space group C2/c."]}, "run_times": {"this_property": ["Our DFT code, r²SCAN+U single point with density of states (128 atoms, 3×3×3 k-mesh, 180-point k-mesh for the density of states, spin-polarised): 17 min on 32 vCPUs (AMD EPYC)."]}}